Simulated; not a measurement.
{"formula": "Lu3Co", "space_group": "Pnma", "property": "altermagnetism and spin splitting", "method": {"name": "r²SCAN", "program": "dft", "known_error": "Its classing of a given order agreed with a second analysis for all 137 antiferromagnets in our tests, so it is as sure as the calculated order and structure."}, "notes": ["The remaining notes are on the crystal's structure and ground state.", "r²SCAN puts the magnetic metals Cr, Fe and Co too low in energy beside many of their compounds, so one that has been made can seem unstable, most of all where that element is among its competing phases."], "caution": "The crystal's structure or ground state is in some doubt; see the notes after the results.", "values": {"is_altermagnet": false, "largest_spin_moment_within_a_sphere_μB": 0.38}, "structure": {"cell": {"a": 6.758, "b": 8.991, "c": 6.096}, "sites": [["Lu", "4c", 0.0426, 0.25, 0.1318], ["Lu", "8d", 0.1759, 0.0652, 0.6783], ["Co", "4c", 0.3915, 0.25, 0.964]], "relaxed_in": "r²SCAN", "starting_structure": "a calculated one from the Materials Project"}, "ground_state": {"method": "r²SCAN", "program": "dft", "energy_above_hull_meV_per_atom": 9, "magnetic_order": "antiferromagnetic", "kind_of_order_is_decided_in_this_method": false}, "notes_on_the_results": {"notes": ["In the calculated order, spins are opposed in all of the Co–Co pairs at 4.27 Å and in all at 4.75 Å. The real crystal's pattern can be another.", "It isn't an altermagnet, since an inversion takes one spin's atoms to the other's, which makes the two spins' bands the same at every k-point. None of the orders that were searched is one.", "The remaining notes are on the crystal's structure and ground state.", "The magnetic order is undecided, since the lowest states are too close to rank with confidence. DFT often gives a metal weak moments that the real one lacks, so this one's may not be real."]}}